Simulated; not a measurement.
{"formula": "Hf4In2BN", "space_group": "P-3m1", "property": "orbital make-up of the electronic states", "method": {"name": "r²SCAN, with Löwdin's projections of the states", "program": "our DFT code", "known_error": "In our tests on 61 crystals, our DFT code and VASP agreed within 0.05 eV on a centre and 1 point on a share nine times in ten, but another choice of orbitals often changes a share by 10 to 60% of itself, and typically moves a centre by 0.1 eV, or by 0.3 for an early metal's d and 0.7 for a metal's p."}, "notes": ["Our DFT code projects the states on free atoms' orbitals, made orthogonal by Löwdin's method, and our own script averages over energy, so counts and shares are approximate.", "A shell's centre is the mean energy of the middle 80% of its filled states, over all its element's atoms, and its marks are the means around their 10% and 90% points. Its count includes its share of the bonds, so a formally empty shell has one too.", "What a shell has below the lowest energy that is counted, as in the 2s bands of N, O and F, is left out, so its count can be short.", "Energies are from the Fermi level, and states are counted down to −12 eV, or −17 for In 5s. A shell may have gaps between its marks, so its centre is a mean and needn't be a level. Weight in a distant band can pull a mark far out, and the centre too.", "Densities of states are of both spins, and are converged to about 5%, except beside narrow peaks and in dips. Those at the Fermi level are averaged over about 0.1 eV, so beside a steep edge they take in its tail.", "The rest of the states lies in shells that aren't named, such as most elements' outer s, or in no orbital, as between the atoms. Most metals' empty p shells aren't projected on, so their neighbours' counts and shares take in part of that weight.", "These states are calculated without spin–orbit coupling, which would split Hf 5d and In 5p."], "structure": {"cell": {"a": 3.345, "c": 14.732}, "sites": [["Hf", "2d", "1/3", "2/3", 0.0861], ["Hf", "2d", "1/3", "2/3", 0.4198], ["In", "2d", "1/3", "2/3", 0.7448], ["B", "1a", 0, 0, 0], ["N", "1b", 0, 0, 0.5]], "relaxed_in": "r²SCAN", "starting_structure": "a calculated one from the Open Quantum Materials Database"}, "values": {"filled_shells": {"Hf 5d": {"electrons_per_atom": 2.8, "centre_eV": -2.5, "lower_mark_eV": -6.4, "upper_mark_eV": -0.5}, "In 5s": {"electrons_per_atom": 1.2, "centre_eV": -5.5, "lower_mark_eV": -8.2, "upper_mark_eV": -2.1}, "In 5p": {"electrons_per_atom": 2.2, "centre_eV": -2.63, "lower_mark_eV": -6.7, "upper_mark_eV": -0.9}, "B 2p": {"electrons_per_atom": 2.6, "centre_eV": -1.9, "lower_mark_eV": -4.1, "upper_mark_eV": -0.7}, "N 2p": {"electrons_per_atom": 4.0, "centre_eV": -5.88, "lower_mark_eV": -7.2, "upper_mark_eV": -4.5}}, "states_at_the_fermi_level_per_eV_per_atom": 0.34, "mean_states_per_eV_per_atom_in_ranges_from_the_fermi_level": {"−1.5 to 0 eV": 0.64, "−0.3 to 0 eV": 0.35, "0 to 0.3 eV": 0.34, "0 to 1.5 eV": 0.38}, "shares_at_the_fermi_level_percent": {"Hf 5d": 78, "In 5p": 11, "B 2p": 4, "In 5s": 2, "N 2p": 1, "the rest": 4}, "states_at_the_fermi_level_per_eV_per_atom_of_its_element": {"Hf 5d": 0.53, "In 5s": 0.028, "In 5p": 0.15, "B 2p": 0.1, "N 2p": 0.031}}, "ground_state": {"method": "r²SCAN", "program": "our DFT code", "energy_above_hull_meV_per_atom": 35, "magnetic_order": "none"}, "notes_on_the_results": {"notes": ["Within 1.5 eV of the Fermi level the density of states, per eV and atom and averaged over about 0.1 eV, is highest (1.11) at −1.30 eV. It stays above half of that from −1.73 to −0.63 eV, which reaches beyond those 1.5 eV. Within 1.5 eV of the Fermi level it is lowest (0.30) at +0.95 eV."]}, "run_times": {"this_property": ["Our DFT code, r²SCAN single point with density of states (8 atoms, 432 k-points, 2,645-point k-mesh for the density of states): 15 s on 16 vCPUs (AMD EPYC)."]}}